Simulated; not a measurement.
{"property": "capture of carriers at a defect's level", "host": "β-Si₃N₄", "formula": "Si3N4", "space_group": "P6_3/m", "defect": "C on a site of N next to P on a site of Si", "symbol": "C_N–P_Si", "level": "(0/-1)", "lies_on": "site 2 of N's 2 kinds (3 Si at a mean 1.74 Å in the crystal)", "series": ["Capture at the levels of C_N–P_Si in β-Si₃N₄", "Capture at the (0/-1) level of C_N in β-Si₃N₄, alone and with a neighbouring defect", "Capture at the (0/-1) level of P_Si in β-Si₃N₄, alone and with a neighbouring defect"], "method": "Every value is calculated by DFT, and not measured, in our plane-wave PAW DFT code. Each is under its method's name: the screened hybrid HSE06; DD-r²SCAN, which is r²SCAN with a share of 1/ε∞ = 0.248 of unscreened exact exchange; the middle-range hybrid HISS; or plain r²SCAN, whose gap is too narrow. The cell has 168 sites, on r²SCAN's lattice, with one mean-value k-point and smooth cutoffs centred on 480 eV (HSE06 and HISS) and 510 eV (DD-r²SCAN and r²SCAN). Each charge's start came from a search of many sites, shapes and spins in r²SCAN and HSE06, on an earlier build. HSE06 relaxed those starts. To find two states that a downhill path joins, one charge's structure is then given the other charge and relaxed. Each method relaxed both states at those spins, and followed each along the line through the minima, with closed shells kept unpolarised. Lower electronic states were searched for at both minima's structures, and not at the other points. The points take a looser SCF tolerance than the default, which moved a test's energy by under 0.2 meV. Where the carrier leaves its orbital on the defect, the difference of the two curves is extended as a straight line. Levels have Kumagai and Oba's correction (Phys. Rev. B 89, 195205), and count from that method's own band edges. The ions beyond the cell are added, as a second vibration that a point charge displaces, to the relaxation energies, Huang–Rhys factors, light, barriers and cross-sections. Cross-sections follow Alkauskas, Yan and Van de Walle (Phys. Rev. B 90, 075202), on each method's anharmonic curves. All take HSE06's electron–phonon coupling with the bands within 26 meV of the edge, uncorrected for the cell's charge, and a point charge's Sommerfeld factor at HSE06's harmonic mean mass. That analysis is by our own code. There is no spin–orbit coupling, dispersion term, vibrational entropy or narrowing of the gap by vibrations.", "lab_check": {"result": "This kind missed most of the marks that were set before it was compared with measurements. Only its levels passed. The figures are HSE06's, mostly for Si, Ge and GaN, and no gate oxide or silicon nitride was checked.", "levels": "Passed in HSE06 and DD-r²SCAN, and missed in the other two. 55 of 57 were found, and missed by 0.13 eV on average (10% of the gap), and by up to 0.67. DD-r²SCAN's missed by 0.13, HISS's by 0.18 and r²SCAN's by 0.28. Differences within a host missed by 0.14 eV, which is 90% of their mean size, though those over 0.2 eV had the right sign in 93% of pairs. The only three in oxides (Ga₂O₃ and ZnO) were all about 0.4 eV too shallow (34 to 71% of their depth). HSE06's gaps of GaN and AlN are 8% too narrow, and the other hybrids' 5 to 16% too wide. Oxides' gaps may be further off.", "relaxation_energies": "Missed. 20 were too large by 0.17 eV on average (53% of the measured mean), as an offset and not a factor, and the other hybrids' were larger still. In GaN about 0.07 eV of that comes from how the measured ones are defined. Changes within a host were good to 28%, and those over 0.1 eV had the right sign in 96% of pairs. Ten phonon energies were 37% too low, largely as they leave out the ions beyond the cell.", "light": "Missed. All 16 energies were too low, by 0.45 eV on average (17%; DD-r²SCAN's missed by 12% and HISS's by 11%) and by up to 1.3 in ZnO, though changes over 0.2 eV within a host all had the right sign. Ten widths in GaN were within 11% on average, but their order was unreliable.", "cross_sections": "Missed badly. 30 of 44 got a value. The 16 that release under three times their relaxation energy were off by a median factor of 10, and by up to 10⁵. The other 14 were off by a median factor of about 6,000, and by up to 10¹⁰ or more, nearly all too low, as were all 7 at attractive centres.", "barriers": "Missed. The cross-sections' own had a value for only 11, which missed by 0.02 eV on average, or as much as their size. Of the 16 classical barriers on the curves, 8 were under 0.1 eV, and the rest were 0.12 to 2.3 eV. So a high barrier or a small cross-section here doesn't show that the real capture is slow."}, "known_error": "A random sample, of 69 levels of 25 defects, was repeated in HSE06 in a cell about twice as large, at one k-point. In gaps over 2 eV the levels moved by 0.3% of the gap on average, the relaxation energies by 1.5% of their mean and the barriers by 5% of theirs. In narrower gaps those were 1.3%, 7% and 27%, the last mostly in a few cases. Cross-sections typically moved under twofold, but at worst by over 10⁵ (in Ge). By the later, fuller set of those repeats, about one in nine distances between the minima, and one in seven Huang–Rhys factors, moved by 10% or more. Searching 26 crossings in all coordinates changed their barriers by about 20% of their mean, and lowered 5 by over 0.1 eV. In a small cell, VASP's HSE06 repeated 172 sums of the two relaxation energies to 0.3% of their mean in the wider gaps, and to 0.5% in the narrower. In one more it ended in another electronic state, and was 55% higher. A barrier that rests on an extended curve is rough. Searching 61 defects again, with three times the random moves, found a lower state at 7 of their 183 stable charges (4%).", "definitions": "Q is the mass-weighted distance along the straight line from the higher charge's minimum (x = 0) to the lower's (x = 1). A charge's relaxation energy is its energy at the other's structure above its own minimum. Its phonon energy is from the cell's curvature along Q about that minimum, and its Huang–Rhys factor counts the phonons in its relaxation. A barrier on the curves is the least classical energy at which the two states meet, with the carrier at its band's edge. Tunnelling or a crossing off the line can make a real activation energy far lower, and a repulsive centre's field adds to it. Marcus's is (released − λ)²/4λ, for the mean relaxation energy λ, where the two are within twofold. A capture is inverted if it releases more than the final charge's relaxation energy. Light's energies are vertical ones, between the level and that band's edge. They're given where they lie in the gap and both charges keep the carrier on the defect, and don't show that it glows. A width is at half height, for a Gaussian. It takes one vibration along the line for all those in the cell, and so is narrower than they would give wherever soft and stiff ones both take part. A cross-section is for direct capture by many phonons alone, into one final structure, and is the coefficient over √(3kT/m), with the density-of-states mass. It leaves out capture through excited or hydrogen-like states, other vibrations, Auger capture and light, so a real one can be far larger. The carrier is taken to be in its band, though many oxides trap holes by themselves. A host's atom between the sites, with an empty site beside it, has sometimes just swung aside by about 1 Å, with its bonds whole. A small v is a vacancy.", "notes_with_values_in_HSE06_unless_they_name_another_method": ["Some of these results are doubtful; see the notes after them."], "band_gap_eV": {"HSE06": 5.77, "DD-r²SCAN": 6.95, "HISS": 6.62, "r²SCAN": 4.99}, "level_above_valence_band_eV": {"HSE06": 5.39, "DD-r²SCAN": 5.96, "HISS": 6.06, "r²SCAN": 4.67}, "distance_between_the_minima_u½Å": {"HSE06": 2.19, "DD-r²SCAN": 2.2, "HISS": 2.19, "r²SCAN": 2.16}, "longest_move_of_an_atom_Å": {"HSE06": 0.24, "DD-r²SCAN": 0.25, "HISS": 0.25, "r²SCAN": 0.24}, "part_of_each_relaxation_energy_from_ions_beyond_the_cell_eV": 0.21, "states": [{"charge": 0, "net_spin_μB": 0, "structure_in_HSE06": "One C lies on a 3-fold site of N, with 1 P at 1.66 Å and 2 Si at 1.78 Å. One P lies on a 4-fold site of Si, with 1 C at 1.66 Å and 3 N at 1.68 to 1.69 Å. Those two atoms are 1.66 Å apart.", "relaxation_energy_eV": {"HSE06": 1.83, "DD-r²SCAN": 1.96, "HISS": 2.02, "r²SCAN": 1.76}, "phonon_energy_meV": {"HSE06": 56, "DD-r²SCAN": 58, "HISS": 59, "r²SCAN": 56}, "Huang_Rhys_factor": {"HSE06": 31.0, "DD-r²SCAN": 32.0, "HISS": 32.0, "r²SCAN": 29.0}}, {"charge": -1, "net_spin_μB": 1, "structure_in_HSE06": "One C lies on a 3-fold site of N, with 1 P at 1.71 Å and 2 Si at 1.78 Å. One P lies on a 4-fold site of Si, with 1 C at 1.71 Å and 3 N at 1.72 to 1.82 Å. Those two atoms are 1.71 Å apart.", "relaxation_is_a_rough_one_from_an_extended_curve_in": "HSE06, DD-r²SCAN, HISS and r²SCAN", "relaxation_energy_eV": {"HSE06": 1.31, "DD-r²SCAN": 1.22, "HISS": 1.57, "r²SCAN": 1.25}, "phonon_energy_meV": {"HSE06": 48, "DD-r²SCAN": 52, "HISS": 53, "r²SCAN": 47}, "Huang_Rhys_factor": {"HSE06": 24.0, "DD-r²SCAN": 21.0, "HISS": 27.0, "r²SCAN": 24.0}}], "electron_capture": {"reaction": "C_N–P_Si(0) + e⁻ → C_N–P_Si(-1)", "centre": "neutral", "energy_released_eV": {"HSE06": 0.37, "DD-r²SCAN": 0.99, "HISS": 0.56, "r²SCAN": 0.32}, "barrier_rests_on_an_extended_curve_in": "HSE06, DD-r²SCAN, HISS and r²SCAN", "barrier_on_the_curves_eV": {"DD-r²SCAN": 0.02}, "Marcus's_barrier_eV": {"HSE06": 0.23, "DD-r²SCAN": 0.06, "HISS": 0.21, "r²SCAN": 0.23}, "absorbed_light_that_frees_the_carrier_eV": {"HSE06": 2.21, "DD-r²SCAN": 2.95, "HISS": 2.58, "r²SCAN": 2.08}, "doubts_on_the_cross_section": "A value over 6.0e-14 cm² passes what s-wave scattering allows at 300 K, so it only shows that the capture is very fast.", "direct_multiphonon_cross_section_at_300_K_cm²": {"HSE06": 2.8e-16, "DD-r²SCAN": 1.6e-13, "HISS": 4.2e-16, "r²SCAN": 2e-16}, "its_range_among_the_hybrids_in_decades": 2.8, "in_HSE06": {"coupling_eV_per_u½Å": 0.16, "coupling_taken_at": "C_N–P_Si(-1)", "Sommerfeld_factor_at_300_K": 1.0, "coefficient_at_300_K_cm³_per_s": 3.8e-09, "cross_section_cm²": {"150 K": 5.4e-17, "450 K": 9.1e-16}, "its_activation_energy_near_300_K_eV": 0.08}}, "hole_capture": {"reaction": "C_N–P_Si(-1) + h⁺ → C_N–P_Si(0)", "centre": "attractive", "energy_released_eV": {"HSE06": 5.39, "DD-r²SCAN": 5.96, "HISS": 6.06, "r²SCAN": 4.67}, "barrier_on_the_curves_eV": {"HSE06": "over 2.5", "DD-r²SCAN": "over 2.5", "HISS": "over 2.5"}, "Marcus's_barrier_eV": {"HSE06": 2.32, "DD-r²SCAN": "over 2.5", "HISS": "over 2.5", "r²SCAN": 1.67}, "emitted_light_eV": {"HSE06": 3.56, "DD-r²SCAN": 4.0, "HISS": 4.05, "r²SCAN": 2.91}, "its_width_at_0_K_eV": {"HSE06": 0.78, "DD-r²SCAN": 0.8, "HISS": 0.82, "r²SCAN": 0.76}, "doubts_on_the_cross_section": "The coupling along the line is very weak, as it is where symmetry forbids it, so other vibrations, or a band just past the edge, may carry the capture. An attractive centre often captures much faster through its hydrogen-like states.", "direct_multiphonon_cross_section_at_300_K_cm²": {"HSE06": "under 1e-24", "DD-r²SCAN": "under 1e-24", "HISS": "under 1e-24", "r²SCAN": "under 1e-24"}, "in_HSE06": {"coupling_eV_per_u½Å": 0.0032, "coupling_taken_at": "C_N–P_Si(-1)", "Sommerfeld_factor_at_300_K": 21.0}}, "agreement_between_methods": {"the_level_lies": {"in the gap's upper half": "HSE06, DD-r²SCAN, HISS and r²SCAN"}, "the_lower_barrier_on_the_curves_is": {"the electron's": "HSE06, DD-r²SCAN, HISS and r²SCAN"}, "the_electron's_capture_is": {"not inverted": "HSE06, DD-r²SCAN, HISS and r²SCAN"}, "the_hole's_capture_is": {"inverted": "HSE06, DD-r²SCAN, HISS and r²SCAN"}, "range_of_λ_among_the_hybrids_as_percent_of_its_mean": 13}, "atoms_in_HSE06": {"orbital_that_takes_the_carrier": "By Löwdin's projections at x = 0.5 and one k-point, which can make like atoms differ, it has 36% on P1 (mostly p), 11% on N3 (mostly p), 11% on N2 (mostly p), 8% on Si4 (mostly p) and 7% on Si3 (mostly p), and 7% on the half of the atoms that is furthest from the defect.", "bonds_and_near_distances_that_change_most_Å_from_0_to_-1": ["N3–P1 1.690 → 1.825", "N2–P1 1.690 → 1.823", "Si3–N3 1.775 → 1.677", "Si4–N2 1.775 → 1.677", "C1–P1 1.656 → 1.712", "Si5–N3 1.763 → 1.710"], "columns": "atom | place at x = 0, in Å from the defect's middle | move to x = 1, in Å | moments at x = 0 and 1, in μB | Bader charges likewise", "nearest_atoms": ["C1 | -0.09 0.82 0.00 | 0.04 -0.07 0.00 | 0.00 0.02 | -2.75 -2.71", "P1 | 0.09 -0.82 0.00 | 0.11 -0.12 0.00 | 0.00 0.36 | 3.44 2.61", "N1 | -1.43 -1.53 0.00 | 0.02 -0.02 0.00 | 0.00 0.02 | -2.32 -2.31", "N2 | 0.89 -1.33 -1.40 | 0.04 0.03 -0.23 | 0.00 0.15 | -2.31 -2.25", "N3 | 0.89 -1.33 1.40 | 0.04 0.03 0.23 | 0.00 0.15 | -2.31 -2.25", "Si1 | -0.11 1.83 -1.47 | 0.01 -0.05 0.01 | 0.00 0.01 | 3.13 3.12", "Si2 | -0.11 1.83 1.47 | 0.01 -0.05 -0.01 | 0.00 0.01 | 3.13 3.12", "Si3 | 0.08 -0.83 2.90 | 0.00 0.01 0.10 | 0.00 0.05 | 3.18 3.19", "Si4 | 0.08 -0.83 -2.90 | 0.00 0.01 -0.10 | 0.00 0.05 | 3.18 3.19", "Si5 | 2.52 -2.00 1.44 | -0.03 0.02 0.04 | 0.00 0.03 | 3.19 3.19"]}, "curves_in_HSE06": {"columns": "x | Q in u½Å | the cell's energy in eV above its own minimum, of C_N–P_Si(0) | of C_N–P_Si(-1). Brackets mark a point that the curve leaves out, as one charge's electrons are changing their state there or before it, and a dash one that wasn't obtained.", "points": ["-1.17 | -2.56 | 2.605 | –", "-0.86 | -1.89 | 1.405 | (2.134)", "-0.57 | -1.25 | 0.606 | (1.338)", "-0.28 | -0.62 | 0.147 | (0.854)", "0.00 | 0.00 | 0.000 | (0.616)", "0.25 | 0.55 | 0.110 | (0.468)", "0.50 | 1.10 | 0.430 | 0.268", "0.75 | 1.65 | 0.943 | 0.078", "1.00 | 2.19 | 1.628 | 0.000", "1.35 | 2.95 | 2.811 | 0.173", "1.64 | 3.60 | 3.978 | 0.604", "1.97 | 4.32 | 5.413 | 1.392", "2.33 | 5.10 | 7.093 | 2.579"]}, "host_crystal": {"primitive_cell_Å": ["0.0000 0.0000 -2.9061", "3.8027 -6.5865 0.0000", "-7.6055 0.0000 0.0000"], "supercell_matrix": [[0, 2, 1], [0, 1, -1], [-4, -1, 0]], "nearest_image_Å": 13.2, "means_over_directions_in_r²SCAN": {"optical_permittivity": 4.02, "static_permittivity": 7.75, "mean_longitudinal_optical_phonon_meV": 130}, "masses_of_one_band_and_valley_in_HSE06": {"electron": {"density_of_states": 0.71, "harmonic_mean": 0.47}, "hole": {"density_of_states": 1.0, "harmonic_mean": 0.96}}}, "notes_on_the_results": {"notes_with_values_in_HSE06_unless_they_name_another_method": ["C_N–P_Si(-1) is never the lowest charge (a negative U), by at least 0.61 eV: 0 and -2 are equal at 4.79 eV from the valence band's edge.", "In HISS the curves leave out one or more points at or between the minima, from where the energy or slope breaks from their trend, so barriers beyond that are less sure."]}, "run_times": ["HSE06 relaxation and search for lower electronic states in our DFT code, 3 runs (168 atoms): 16 to 20 s each on one H100.", "HSE06 in our DFT code: both charges' relaxations, the points of both curves, and the searches for lower electronic states (168 atoms): 132 s on one H100.", "HSE06 relaxation of the perfect supercell, and band edges in the primitive cell, in our DFT code (168 atoms): 27 s on one H200.", "HSE06 electron–phonon couplings with the band edges in our DFT code (168 atoms): 102 s on one H100.", "DD-r²SCAN in our DFT code: both charges' relaxations, the points of both curves, and the searches for lower electronic states (168 atoms): 151 s on one H100.", "DD-r²SCAN relaxation of the perfect supercell, and band edges in the primitive cell, in our DFT code (168 atoms): 17 s on one H200.", "HISS in our DFT code: both charges' relaxations, the points of both curves, and the searches for lower electronic states (168 atoms): 195 s on one H100.", "HISS relaxation of the perfect supercell, and band edges in the primitive cell, in our DFT code (168 atoms): 37 s on one H200.", "r²SCAN in our DFT code: both charges' relaxations, the points of both curves, and the searches for lower electronic states (168 atoms): 558 s on 32 vCPUs (AMD EPYC 9755).", "r²SCAN relaxation of the perfect supercell, and band edges in the primitive cell, in our DFT code (168 atoms): 12 s on 32 vCPUs (AMD EPYC)."]}